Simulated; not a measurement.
{"material": "amorphous Ga₀.₈Tm₀.₂O₁.₅ on GaN", "family": "amorphous insulators on GaN and silicon carbide", "design": {"channel": "GaN", "host": "Ga", "guest": "Tm", "share": 0.2, "nitrogen": 0}, "what": "one periodic stack of amorphous Ga₀.₈Tm₀.₂O₁.₅ and GaN(0001), with two interfaces", "formula": "Ga160Tm10H18N120O84", "method": "Quenched from the melt with the learned potential PET-MAD, and partly relaxed in r²SCAN (our DFT code) with the channel's inner planes held. The barriers use this stack's line-up, HSE06 edges for the channel, and dielectric-dependent PBE0 edges for the vibrating glass. The channel is two mirrored halves, whose backs are capped with hydrogen and face each other across a gap.", "check_against_measurements": {"summary": "Barriers for holes were compared with 18 photoemission values from three groups, mostly of simple oxides on GaN. A change of insulator within one group's values was 0.63 eV off, against 1.03 eV for predicting no change, but among the metal oxides alone it was hardly better than predicting no change. Barriers for electrons failed the same check (1.6 eV off, no better than no change), and oxynitrides, the interface's own dipole and the other properties are unchecked.", "properties": {"barrier for holes": {"bar": "missed, with an error in a change of 0.63 eV, where 0.5 was allowed and predicting no change gives 1.03", "least_change_taken_as_resolved": "0.65 eV"}}, "failed": {"barrier for electrons": "an error in a change of 1.63 eV, against a bar of 0.50 and 1.60 for predicting no change"}}, "known_limit": "Against 12 measured cases on GaN and SiC, ten of this method's conduction edges were within about 0.8 eV, as often high as low. MgO's was about 3 eV too low, and that of an oxide of Al and Ti 1.5 eV too high. So a change in the barrier for electrons between insulators was no better than predicting none. Where our DFT code holds a lanthanide's 4f shell in the core, it uses pslibrary's PAW files with an added f projector. That projector was set by agreement with VASP, so a repeat in VASP isn't wholly independent.", "caveats": ["The learned potential treated Tm as Lu. DFT has Tm with its 4f shell in the core, so the edges leave out any 4f levels.", "By our own rule, a cell is partly crystallised if its cations' strongest Bragg peak is over half a perfect crystal's. Glassy ones have 0.15 to 0.4 of it, and some lie between.", "The hybrid's gaps of these glasses can miss those of real films by about 2 eV either way. Silica's is 9.9 eV against a measured 8.9 (Afanas'ev and Stesmans, 2000), and MgO's barriers on GaN are 2.3 eV for holes and 0.1 for electrons, against a measured 1.2 and 2.8 (Supardan and colleagues, 2019)."], "against_photoemission": "This very pair wasn't compared. In the check's Ga₂O₃ on GaN, the insulator's conduction edge over the channel's valence edge is 0.38 eV below one group's measured value, and the barrier for holes is within 0.1 eV of one group's measured value. This design may miss by another amount.", "quench_ps": 13.8, "partly_crystallised": false, "strongest_bragg_peak_of_the_cations": 0.376, "barriers_ev": {"electrons": 1.03, "holes": 0.722}, "r2scan_gap_at_one_k_point_ev": 1.936, "largest_force_left_ev_angstrom": 0.065, "structure_from_learned_potential": {"lattice_angstrom": [[9.567, 5.524, 0.0], [-9.567, 5.524, 0.0], [0.0, 0.0, 47.486]], "sites_fractional": [["Ga", 0.9951, 0.4952, 0.5892], ["Ga", 0.1642, 0.8302, 0.591], ["Ga", 0.9971, 0.9958, 0.5918], ["Ga", 0.1679, 0.3345, 0.5915], ["Ga", 0.335, 0.6686, 0.5882], ["Ga", 0.3316, 0.1609, 0.5927], ["Ga", 0.505, 0.4974, 0.5905], ["Ga", 0.6658, 0.8317, 0.5884], ["Ga", 0.4994, 0.0004, 0.59], ["Ga", 0.6687, 0.3285, 0.5929], ["Ga", 0.8332, 0.6612, 0.5914], ["Ga", 0.8296, 0.1582, 0.5909], ["N", 0.1644, 0.6636, 0.577], ["N", 0.3306, 0.9974, 0.5774], ["N", 0.1665, 0.1657, 0.5793], ["N", 0.3367, 0.4997, 0.5776], ["N", 0.4999, 0.8345, 0.5764], ["N", 0.4995, 0.3263, 0.5785], ["N", 0.6684, 0.6643, 0.5773], ["N", 0.8341, 0.9956, 0.5762], ["N", 0.6665, 0.1642, 0.577], ["N", 0.8301, 0.4955, 0.5769], ["N", 0.9976, 0.8294, 0.5777], ["N", 0.9989, 0.3283, 0.5781], ["Ga", 0.166, 0.6668, 0.5358], ["Ga", 0.3329, 0.0, 0.5363], ["Ga", 0.1668, 0.1663, 0.537], ["Ga", 0.3339, 0.4994, 0.5361], ["Ga", 0.5002, 0.8342, 0.5354], ["Ga", 0.5001, 0.3315, 0.5369], ["Ga", 0.6673, 0.6661, 0.5361], ["Ga", 0.8341, 1.0, 0.5357], ["Ga", 0.6669, 0.1669, 0.5363], ["Ga", 0.8322, 0.4992, 0.5361], ["Ga", 0.9994, 0.8328, 0.5366], ["Ga", 0.9998, 0.3321, 0.5364], ["N", 0.0, 0.5, 0.5227], ["N", 0.1667, 0.8333, 0.5227], ["N", 0.0, 0.0, 0.5227], ["N", 0.1667, 0.3333, 0.5227], ["N", 0.3333, 0.6667, 0.5227], ["N", 0.3333, 0.1667, 0.5227], ["N", 0.5, 0.5, 0.5227], ["N", 0.6667, 0.8333, 0.5227], ["N", 0.5, 0.0, 0.5227], ["N", 0.6667, 0.3333, 0.5227], ["N", 0.8333, 0.6667, 0.5227], ["N", 0.8333, 0.1667, 0.5227], ["Ga", 0.0, 0.5, 0.4815], ["Ga", 0.1667, 0.8333, 0.4815], ["Ga", 0.0, 0.0, 0.4815], ["Ga", 0.1667, 0.3333, 0.4815], ["Ga", 0.3333, 0.6667, 0.4815], ["Ga", 0.3333, 0.1667, 0.4815], ["Ga", 0.5, 0.5, 0.4815], ["Ga", 0.6667, 0.8333, 0.4815], ["Ga", 0.5, 0.0, 0.4815], ["Ga", 0.6667, 0.3333, 0.4815], ["Ga", 0.8333, 0.6667, 0.4815], ["Ga", 0.8333, 0.1667, 0.4815], ["N", 0.1667, 0.6667, 0.468], ["N", 0.3333, 1.0, 0.468], ["N", 0.1667, 0.1667, 0.468], ["N", 0.3333, 0.5, 0.468], ["N", 0.5, 0.8333, 0.468], ["N", 0.5, 0.3333, 0.468], ["N", 0.6667, 0.6667, 0.468], ["N", 0.8333, 1.0, 0.468], ["N", 0.6667, 0.1667, 0.468], ["N", 0.8333, 0.5, 0.468], ["N", 0.0, 0.8333, 0.468], ["N", 1.0, 0.3333, 0.468], ["Ga", 0.1667, 0.6667, 0.4268], ["Ga", 0.3333, 1.0, 0.4268], ["Ga", 0.1667, 0.1667, 0.4268], ["Ga", 0.3333, 0.5, 0.4268], ["Ga", 0.5, 0.8333, 0.4268], ["Ga", 0.5, 0.3333, 0.4268], ["Ga", 0.6667, 0.6667, 0.4268], ["Ga", 0.8333, 1.0, 0.4268], ["Ga", 0.6667, 0.1667, 0.4268], ["Ga", 0.8333, 0.5, 0.4268], ["Ga", 0.0, 0.8333, 0.4268], ["Ga", 1.0, 0.3333, 0.4268], ["N", 0.0, 0.5, 0.4133], ["N", 0.1667, 0.8333, 0.4133], ["N", 0.0, 0.0, 0.4133], ["N", 0.1667, 0.3333, 0.4133], ["N", 0.3333, 0.6667, 0.4133], ["N", 0.3333, 0.1667, 0.4133], ["N", 0.5, 0.5, 0.4133], ["N", 0.6667, 0.8333, 0.4133], ["N", 0.5, 0.0, 0.4133], ["N", 0.6667, 0.3333, 0.4133], ["N", 0.8333, 0.6667, 0.4133], ["N", 0.8333, 0.1667, 0.4133], ["Ga", 0.0, 0.5, 0.3721], ["Ga", 0.1667, 0.8333, 0.3721], ["Ga", 0.0, 0.0, 0.3721], ["Ga", 0.1667, 0.3333, 0.3721], ["Ga", 0.3333, 0.6667, 0.3721], ["Ga", 0.3333, 0.1667, 0.3721], ["Ga", 0.5, 0.5, 0.3721], ["Ga", 0.6667, 0.8333, 0.3721], ["Ga", 0.5, 0.0, 0.3721], ["Ga", 0.6667, 0.3333, 0.3721], ["Ga", 0.8333, 0.6667, 0.3721], ["Ga", 0.8333, 0.1667, 0.3721], ["N", 0.1667, 0.6667, 0.3586], ["N", 0.3333, 1.0, 0.3586], ["N", 0.1667, 0.1667, 0.3586], ["N", 0.3333, 0.5, 0.3586], ["N", 0.5, 0.8333, 0.3586], ["N", 0.5, 0.3333, 0.3586], ["N", 0.6667, 0.6667, 0.3586], ["N", 0.8333, 1.0, 0.3586], ["N", 0.6667, 0.1667, 0.3586], ["N", 0.8333, 0.5, 0.3586], ["N", 0.0, 0.8333, 0.3586], ["N", 1.0, 0.3333, 0.3586], ["H", 0.3333, 1.0, 0.3371], ["H", 0.1667, 0.1667, 0.3371], ["H", 0.3333, 0.5, 0.3371], ["H", 0.5, 0.8333, 0.3371], ["H", 0.6667, 0.6667, 0.3371], ["H", 0.6667, 0.1667, 0.3371], ["H", 0.8333, 0.5, 0.3371], ["H", 0.0, 0.8333, 0.3371], ["H", 1.0, 0.3333, 0.3371], ["Ga", 0.0042, 0.4992, 0.0039], ["Ga", 0.1704, 0.8347, 0.002], ["Ga", 0.9996, 0.0028, 0.001], ["Ga", 0.1633, 0.3316, 0.9985], ["Ga", 0.3333, 0.6708, 0.9995], ["Ga", 0.3364, 0.1674, 0.9991], ["Ga", 0.498, 0.5012, 0.0005], ["Ga", 0.6623, 0.8343, 0.9983], ["Ga", 0.4981, 0.0023, 0.9994], ["Ga", 0.6664, 0.3419, 0.0008], ["Ga", 0.8367, 0.6722, 0.0021], ["Ga", 0.8281, 0.1625, 0.9985], ["N", 0.1688, 0.6684, 0.0148], ["N", 0.3347, 0.0028, 0.014], ["N", 0.1693, 0.1689, 0.0127], ["N", 0.3294, 0.5008, 0.0125], ["N", 0.4985, 0.8365, 0.0136], ["N", 0.4994, 0.3362, 0.014], ["N", 0.6667, 0.6692, 0.0127], ["N", 0.8299, 0.9974, 0.0134], ["N", 0.6655, 0.1718, 0.0121], ["N", 0.8361, 0.504, 0.0144], ["N", 0.0035, 0.8374, 0.0141], ["N", 0.9964, 0.3267, 0.0136], ["Ga", 0.168, 0.6675, 0.0555], ["Ga", 0.3343, 0.0011, 0.0549], ["Ga", 0.1677, 0.1674, 0.0542], ["Ga", 0.3323, 0.5, 0.0542], ["Ga", 0.4999, 0.8338, 0.0544], ["Ga", 0.4997, 0.3335, 0.0549], ["Ga", 0.6663, 0.6675, 0.0544], ["Ga", 0.8324, 0.9993, 0.0544], ["Ga", 0.6667, 0.1671, 0.0541], ["Ga", 0.8333, 0.5003, 0.0554], ["Ga", 0.0009, 0.8343, 0.0552], ["Ga", 0.9995, 0.3309, 0.0547], ["N", 0.0, 0.5, 0.0682], ["N", 0.1667, 0.8333, 0.0682], ["N", 0.0, 0.0, 0.0682], ["N", 0.1667, 0.3333, 0.0682], ["N", 0.3333, 0.6667, 0.0682], ["N", 0.3333, 0.1667, 0.0682], ["N", 0.5, 0.5, 0.0682], ["N", 0.6667, 0.8333, 0.0682], ["N", 0.5, 0.0, 0.0682], ["N", 0.6667, 0.3333, 0.0682], ["N", 0.8333, 0.6667, 0.0682], ["N", 0.8333, 0.1667, 0.0682], ["Ga", 0.0, 0.5, 0.1094], ["Ga", 0.1667, 0.8333, 0.1094], ["Ga", 0.0, 0.0, 0.1094], ["Ga", 0.1667, 0.3333, 0.1094], ["Ga", 0.3333, 0.6667, 0.1094], ["Ga", 0.3333, 0.1667, 0.1094], ["Ga", 0.5, 0.5, 0.1094], ["Ga", 0.6667, 0.8333, 0.1094], ["Ga", 0.5, 0.0, 0.1094], ["Ga", 0.6667, 0.3333, 0.1094], ["Ga", 0.8333, 0.6667, 0.1094], ["Ga", 0.8333, 0.1667, 0.1094], ["N", 0.1667, 0.6667, 0.1229], ["N", 0.3333, 1.0, 0.1229], ["N", 0.1667, 0.1667, 0.1229], ["N", 0.3333, 0.5, 0.1229], ["N", 0.5, 0.8333, 0.1229], ["N", 0.5, 0.3333, 0.1229], ["N", 0.6667, 0.6667, 0.1229], ["N", 0.8333, 1.0, 0.1229], ["N", 0.6667, 0.1667, 0.1229], ["N", 0.8333, 0.5, 0.1229], ["N", 0.0, 0.8333, 0.1229], ["N", 1.0, 0.3333, 0.1229], ["Ga", 0.1667, 0.6667, 0.1641], ["Ga", 0.3333, 1.0, 0.1641], ["Ga", 0.1667, 0.1667, 0.1641], ["Ga", 0.3333, 0.5, 0.1641], ["Ga", 0.5, 0.8333, 0.1641], ["Ga", 0.5, 0.3333, 0.1641], ["Ga", 0.6667, 0.6667, 0.1641], ["Ga", 0.8333, 1.0, 0.1641], ["Ga", 0.6667, 0.1667, 0.1641], ["Ga", 0.8333, 0.5, 0.1641], ["Ga", 0.0, 0.8333, 0.1641], ["Ga", 1.0, 0.3333, 0.1641], ["N", 0.0, 0.5, 0.1776], ["N", 0.1667, 0.8333, 0.1776], ["N", 0.0, 0.0, 0.1776], ["N", 0.1667, 0.3333, 0.1776], ["N", 0.3333, 0.6667, 0.1776], ["N", 0.3333, 0.1667, 0.1776], ["N", 0.5, 0.5, 0.1776], ["N", 0.6667, 0.8333, 0.1776], ["N", 0.5, 0.0, 0.1776], ["N", 0.6667, 0.3333, 0.1776], ["N", 0.8333, 0.6667, 0.1776], ["N", 0.8333, 0.1667, 0.1776], ["Ga", 0.0, 0.5, 0.2188], ["Ga", 0.1667, 0.8333, 0.2188], ["Ga", 0.0, 0.0, 0.2188], ["Ga", 0.1667, 0.3333, 0.2188], ["Ga", 0.3333, 0.6667, 0.2188], ["Ga", 0.3333, 0.1667, 0.2188], ["Ga", 0.5, 0.5, 0.2188], ["Ga", 0.6667, 0.8333, 0.2188], ["Ga", 0.5, 0.0, 0.2188], ["Ga", 0.6667, 0.3333, 0.2188], ["Ga", 0.8333, 0.6667, 0.2188], ["Ga", 0.8333, 0.1667, 0.2188], ["N", 0.1667, 0.6667, 0.2323], ["N", 0.3333, 1.0, 0.2323], ["N", 0.1667, 0.1667, 0.2323], ["N", 0.3333, 0.5, 0.2323], ["N", 0.5, 0.8333, 0.2323], ["N", 0.5, 0.3333, 0.2323], ["N", 0.6667, 0.6667, 0.2323], ["N", 0.8333, 1.0, 0.2323], ["N", 0.6667, 0.1667, 0.2323], ["N", 0.8333, 0.5, 0.2323], ["N", 0.0, 0.8333, 0.2323], ["N", 1.0, 0.3333, 0.2323], ["H", 0.3333, 1.0, 0.2537], ["H", 0.1667, 0.1667, 0.2537], ["H", 0.3333, 0.5, 0.2537], ["H", 0.5, 0.8333, 0.2537], ["H", 0.6667, 0.6667, 0.2537], ["H", 0.6667, 0.1667, 0.2537], ["H", 0.8333, 0.5, 0.2537], ["H", 0.0, 0.8333, 0.2537], ["H", 1.0, 0.3333, 0.2537], ["Ga", 0.3763, 0.0669, 0.7109], ["Ga", 0.8385, 0.6773, 0.8439], ["Ga", 0.3824, 0.3533, 0.8063], ["O", 0.0042, 0.1166, 0.744], ["O", 0.0351, 0.9235, 0.7701], ["O", 0.3578, 0.7034, 0.7118], ["O", 0.1035, 0.7287, 0.7316], ["O", 0.971, 0.3177, 0.9126], ["O", 0.0829, 0.3494, 0.7796], ["O", 0.322, 0.6787, 0.9602], ["O", 0.6197, 0.8254, 0.9604], ["O", 0.6494, 0.8216, 0.6273], ["O", 0.3467, 0.9876, 0.7995], ["Ga", 0.4834, 0.1566, 0.9341], ["Ga", 0.8426, 0.4845, 0.6501], ["Ga", 0.8039, 0.303, 0.9022], ["Ga", 0.167, 0.1151, 0.764], ["O", 0.6484, 0.1603, 0.92], ["O", 0.7594, 0.4476, 0.7307], ["O", 0.6705, 0.889, 0.7299], ["Ga", 0.6152, 0.267, 0.8396], ["O", 0.5141, 0.1731, 0.6818], ["Ga", 0.1084, 0.3166, 0.7421], ["Tm", 0.3975, 0.911, 0.873], ["Ga", 0.4813, 0.6767, 0.9372], ["O", 0.0088, 0.4962, 0.9651], ["O", 0.5253, 0.4136, 0.779], ["O", 0.4895, 0.0049, 0.6291], ["Ga", 0.6957, 0.9559, 0.771], ["O", 0.8509, 0.7327, 0.7306], ["O", 0.0024, 0.5008, 0.6286], ["O", 0.3679, 0.1865, 0.961], ["O", 0.3374, 0.4799, 0.8174], ["O", 0.4665, 0.9914, 0.7303], ["Ga", 0.6437, 0.9897, 0.9379], ["Ga", 0.8152, 0.9593, 0.6482], ["Ga", 0.0523, 0.8762, 0.7324], ["O", 0.195, 0.3741, 0.6312], ["O", 0.8261, 0.0603, 0.6802], ["O", 0.8311, 0.637, 0.6308], ["O", 0.5305, 0.5734, 0.7295], ["Ga", 0.1935, 0.7162, 0.6984], ["O", 0.4883, 0.5048, 0.9616], ["O", 0.1757, 0.8393, 0.9625], ["O", 0.3422, 0.7744, 0.8408], ["O", 0.8047, 0.111, 0.6279], ["Ga", 0.8397, 0.5971, 0.7071], ["O", 0.1808, 0.6939, 0.912], ["O", 0.4924, 0.6296, 0.6679], ["O", 0.7895, 0.7897, 0.6685], ["O", 0.2654, 0.9077, 0.683], ["Ga", 0.8816, 0.8842, 0.7919], ["Ga", 0.6893, 0.7371, 0.7383], ["O", 0.0216, 0.4114, 0.829], ["O", 0.8473, 0.0307, 0.7986], ["O", 0.0291, 0.957, 0.6978], ["O", 0.1672, 0.8511, 0.6295], ["O", 0.9247, 0.4856, 0.7799], ["O", 0.3413, 0.5151, 0.9191], ["O", 0.2285, 0.9786, 0.8601], ["O", 0.9999, 0.9913, 0.9619], ["O", 0.8664, 0.7237, 0.8074], ["Ga", 0.9141, 0.4703, 0.8445], ["O", 0.1552, 0.5475, 0.6787], ["O", 0.8288, 0.3467, 0.6807], ["O", 0.7797, 0.3187, 0.865], ["O", 0.3346, 0.9984, 0.9143], ["O", 0.6935, 0.4964, 0.6786], ["Tm", 0.8744, 0.2527, 0.7932], ["Ga", 0.8706, 0.5178, 0.9516], ["Ga", 0.4515, 0.3864, 0.7421], ["Tm", 0.0031, 0.8373, 0.6592], ["O", 0.4848, 0.0006, 0.9599], ["O", 0.9759, 0.9784, 0.6304], ["Ga", 0.9614, 0.0791, 0.7053], ["Tm", 0.6801, 0.1395, 0.6581], ["Tm", 0.7475, 0.4978, 0.7868], ["O", 0.7514, 0.4864, 0.8333], ["O", 0.3587, 0.3819, 0.6956], ["O", 0.0221, 0.8404, 0.9098], ["Ga", 0.1863, 0.4863, 0.8066], ["O", 0.6872, 0.4007, 0.9619], ["O", 0.154, 0.1445, 0.9099], ["O", 0.4785, 0.8426, 0.9166], ["O", 0.237, 0.1642, 0.801], ["O", 0.3287, 0.6819, 0.628], ["O", 0.7054, 0.785, 0.7751], ["Ga", 0.6608, 0.6213, 0.6535], ["O", 0.7342, 0.1366, 0.7605], ["O", 0.9826, 0.6486, 0.8602], ["Ga", 0.3584, 0.8226, 0.8046], ["Tm", 0.5309, 0.1052, 0.7706], ["O", 0.706, 0.3242, 0.6307], ["Ga", 0.1692, 0.5232, 0.6414], ["Ga", 0.4023, 0.5639, 0.7018], ["O", 0.4482, 0.2742, 0.8343], ["Ga", 0.3322, 0.9896, 0.646], ["O", 0.3253, 0.1511, 0.6334], ["Ga", 0.6127, 0.4896, 0.9367], ["Ga", 0.3217, 0.8386, 0.9386], ["Ga", 0.9988, 0.3933, 0.6963], ["Ga", 0.0258, 0.8518, 0.9491], ["O", 0.6789, 0.2688, 0.8025], ["O", 0.2344, 0.0361, 0.7359], ["O", 0.9774, 0.6457, 0.6802], ["O", 0.6416, 0.655, 0.9196], ["O", 0.5418, 0.9178, 0.6744], ["Ga", 0.188, 0.0134, 0.895], ["O", 0.8724, 0.6824, 0.9622], ["O", 0.8017, 0.788, 0.8648], ["Tm", 0.3156, 0.3166, 0.9332], ["O", 0.5082, 0.3274, 0.9166], ["Tm", 0.969, 0.1367, 0.9324], ["Tm", 0.1496, 0.4978, 0.9319], ["Ga", 0.5207, 0.8822, 0.7125], ["Ga", 0.3148, 0.083, 0.8273], ["Ga", 0.4928, 0.7778, 0.6491], ["O", 0.1469, 0.3172, 0.9591], ["O", 0.2227, 0.6519, 0.7865], ["O", 0.0681, 0.2757, 0.7009], ["Ga", 0.6373, 0.3292, 0.7033], ["O", 0.5189, 0.0894, 0.8528], ["O", 0.2689, 0.3092, 0.752], ["Ga", 0.0198, 0.6754, 0.8974], ["O", 0.8064, 0.1211, 0.9608], ["O", 0.5256, 0.4848, 0.6292], ["O", 0.7824, 0.9714, 0.9124], ["O", 0.4949, 0.2496, 0.7319], ["O", 0.0758, 0.4676, 0.7316], ["Tm", 0.3485, 0.3399, 0.653], ["Ga", 0.7564, 0.8086, 0.8988], ["O", 0.8652, 0.5088, 0.9131], ["O", 0.5217, 0.9114, 0.7842], ["Ga", 0.0805, 0.5903, 0.7593]]}, "structure_after_r2scan": {"lattice_angstrom": [[9.567, 5.524, 0.0], [-9.567, 5.524, 0.0], [0.0, 0.0, 47.486]], "sites_fractional": [["Ga", 0.9961, 0.4977, 0.5892], ["Ga", 0.1656, 0.8326, 0.5911], ["Ga", 0.9976, 0.9976, 0.5917], ["Ga", 0.1684, 0.3362, 0.5915], ["Ga", 0.3361, 0.6707, 0.5888], ["Ga", 0.3322, 0.1625, 0.5926], ["Ga", 0.5058, 0.5, 0.591], ["Ga", 0.666, 0.8339, 0.5887], ["Ga", 0.5003, 0.0031, 0.5902], ["Ga", 0.6696, 0.3305, 0.5929], ["Ga", 0.8342, 0.6628, 0.5918], ["Ga", 0.8304, 0.1603, 0.5911], ["N", 0.1659, 0.6658, 0.5771], ["N", 0.3315, 0.9994, 0.5771], ["N", 0.1671, 0.1675, 0.5791], ["N", 0.3377, 0.5018, 0.5777], ["N", 0.5002, 0.8364, 0.5765], ["N", 0.5003, 0.3291, 0.5787], ["N", 0.6695, 0.6666, 0.5776], ["N", 0.8342, 0.9974, 0.5763], ["N", 0.6675, 0.1663, 0.577], ["N", 0.831, 0.4976, 0.5769], ["N", 0.9985, 0.8311, 0.5778], ["N", 0.9996, 0.3304, 0.578], ["Ga", 0.1664, 0.6671, 0.536], ["Ga", 0.3331, 0.0003, 0.5363], ["Ga", 0.1669, 0.1666, 0.5371], ["Ga", 0.3341, 0.4999, 0.5364], ["Ga", 0.5002, 0.8344, 0.5356], ["Ga", 0.5003, 0.332, 0.5371], ["Ga", 0.6675, 0.6664, 0.5364], ["Ga", 0.834, 0.0001, 0.5359], ["Ga", 0.667, 0.1672, 0.5364], ["Ga", 0.8323, 0.4995, 0.5362], ["Ga", 0.9994, 0.8328, 0.5367], ["Ga", 0.9998, 0.3323, 0.5365], ["N", 0.0, 0.5, 0.5227], ["N", 0.1667, 0.8333, 0.5227], ["N", 0.0, 0.0, 0.5227], ["N", 0.1667, 0.3333, 0.5227], ["N", 0.3333, 0.6667, 0.5227], ["N", 0.3333, 0.1667, 0.5227], ["N", 0.5, 0.5, 0.5227], ["N", 0.6667, 0.8333, 0.5227], ["N", 0.5, 0.0, 0.5227], ["N", 0.6667, 0.3333, 0.5227], ["N", 0.8333, 0.6667, 0.5227], ["N", 0.8333, 0.1667, 0.5227], ["Ga", 0.0, 0.5, 0.4815], ["Ga", 0.1667, 0.8333, 0.4815], ["Ga", 0.0, 0.0, 0.4815], ["Ga", 0.1667, 0.3333, 0.4815], ["Ga", 0.3333, 0.6667, 0.4815], ["Ga", 0.3333, 0.1667, 0.4815], ["Ga", 0.5, 0.5, 0.4815], ["Ga", 0.6667, 0.8333, 0.4815], ["Ga", 0.5, 0.0, 0.4815], ["Ga", 0.6667, 0.3333, 0.4815], ["Ga", 0.8333, 0.6667, 0.4815], ["Ga", 0.8333, 0.1667, 0.4815], ["N", 0.1667, 0.6667, 0.468], ["N", 0.3333, 1.0, 0.468], ["N", 0.1667, 0.1667, 0.468], ["N", 0.3333, 0.5, 0.468], ["N", 0.5, 0.8333, 0.468], ["N", 0.5, 0.3333, 0.468], ["N", 0.6667, 0.6667, 0.468], ["N", 0.8333, 1.0, 0.468], ["N", 0.6667, 0.1667, 0.468], ["N", 0.8333, 0.5, 0.468], ["N", 0.0, 0.8333, 0.468], ["N", 1.0, 0.3333, 0.468], ["Ga", 0.1667, 0.6667, 0.4268], ["Ga", 0.3333, 1.0, 0.4268], ["Ga", 0.1667, 0.1667, 0.4268], ["Ga", 0.3333, 0.5, 0.4268], ["Ga", 0.5, 0.8333, 0.4268], ["Ga", 0.5, 0.3333, 0.4268], ["Ga", 0.6667, 0.6667, 0.4268], ["Ga", 0.8333, 1.0, 0.4268], ["Ga", 0.6667, 0.1667, 0.4268], ["Ga", 0.8333, 0.5, 0.4268], ["Ga", 0.0, 0.8333, 0.4268], ["Ga", 1.0, 0.3333, 0.4268], ["N", 0.0, 0.5, 0.4133], ["N", 0.1667, 0.8333, 0.4133], ["N", 0.0, 0.0, 0.4133], ["N", 0.1667, 0.3333, 0.4133], ["N", 0.3333, 0.6667, 0.4133], ["N", 0.3333, 0.1667, 0.4133], ["N", 0.5, 0.5, 0.4133], ["N", 0.6667, 0.8333, 0.4133], ["N", 0.5, 0.0, 0.4133], ["N", 0.6667, 0.3333, 0.4133], ["N", 0.8333, 0.6667, 0.4133], ["N", 0.8333, 0.1667, 0.4133], ["Ga", 0.0, 0.5, 0.3721], ["Ga", 0.1667, 0.8333, 0.3721], ["Ga", 0.0, 0.0, 0.3721], ["Ga", 0.1667, 0.3333, 0.3721], ["Ga", 0.3333, 0.6667, 0.3721], ["Ga", 0.3333, 0.1667, 0.3721], ["Ga", 0.5, 0.5, 0.3721], ["Ga", 0.6667, 0.8333, 0.3721], ["Ga", 0.5, 0.0, 0.3721], ["Ga", 0.6667, 0.3333, 0.3721], ["Ga", 0.8333, 0.6667, 0.3721], ["Ga", 0.8333, 0.1667, 0.3721], ["N", 0.1667, 0.6667, 0.3586], ["N", 0.3333, 1.0, 0.3586], ["N", 0.1667, 0.1667, 0.3586], ["N", 0.3333, 0.5, 0.3586], ["N", 0.5, 0.8333, 0.3586], ["N", 0.5, 0.3333, 0.3586], ["N", 0.6667, 0.6667, 0.3586], ["N", 0.8333, 1.0, 0.3586], ["N", 0.6667, 0.1667, 0.3586], ["N", 0.8333, 0.5, 0.3586], ["N", 0.0, 0.8333, 0.3586], ["N", 1.0, 0.3333, 0.3586], ["H", 0.3333, 1.0, 0.3371], ["H", 0.1667, 0.1667, 0.3371], ["H", 0.3333, 0.5, 0.3371], ["H", 0.5, 0.8333, 0.3371], ["H", 0.6667, 0.6667, 0.3371], ["H", 0.6667, 0.1667, 0.3371], ["H", 0.8333, 0.5, 0.3371], ["H", 0.0, 0.8333, 0.3371], ["H", 1.0, 0.3333, 0.3371], ["Ga", 0.0041, 0.4984, 0.0036], ["Ga", 0.17, 0.834, 0.0018], ["Ga", 0.9988, 0.0014, 0.0009], ["Ga", 0.163, 0.3305, 0.998], ["Ga", 0.3327, 0.6699, 0.9993], ["Ga", 0.336, 0.1667, 0.9988], ["Ga", 0.4971, 0.4998, 0.0001], ["Ga", 0.6617, 0.8331, 0.9981], ["Ga", 0.4974, 0.0009, 0.9994], ["Ga", 0.6657, 0.3407, 0.0007], ["Ga", 0.8361, 0.6707, 0.0019], ["Ga", 0.8274, 0.1611, 0.9985], ["N", 0.1685, 0.6678, 0.0147], ["N", 0.3342, 0.0021, 0.014], ["N", 0.1689, 0.1681, 0.0126], ["N", 0.3291, 0.5, 0.0124], ["N", 0.4981, 0.8355, 0.0135], ["N", 0.499, 0.3355, 0.0139], ["N", 0.6665, 0.668, 0.0126], ["N", 0.8294, 0.9962, 0.0134], ["N", 0.6648, 0.1708, 0.0121], ["N", 0.8359, 0.5028, 0.0143], ["N", 0.0029, 0.8361, 0.0141], ["N", 0.9965, 0.326, 0.0134], ["Ga", 0.168, 0.6675, 0.0554], ["Ga", 0.3342, 0.001, 0.0547], ["Ga", 0.1676, 0.1675, 0.054], ["Ga", 0.3321, 0.4998, 0.054], ["Ga", 0.4998, 0.8337, 0.0543], ["Ga", 0.4995, 0.3334, 0.0547], ["Ga", 0.6663, 0.6674, 0.0543], ["Ga", 0.8322, 0.9991, 0.0543], ["Ga", 0.6665, 0.167, 0.054], ["Ga", 0.8333, 0.5002, 0.0553], ["Ga", 0.0007, 0.8342, 0.0551], ["Ga", 0.9996, 0.3309, 0.0545], ["N", 0.0, 0.5, 0.0682], ["N", 0.1667, 0.8333, 0.0682], ["N", 0.0, 0.0, 0.0682], ["N", 0.1667, 0.3333, 0.0682], ["N", 0.3333, 0.6667, 0.0682], ["N", 0.3333, 0.1667, 0.0682], ["N", 0.5, 0.5, 0.0682], ["N", 0.6667, 0.8333, 0.0682], ["N", 0.5, 0.0, 0.0682], ["N", 0.6667, 0.3333, 0.0682], ["N", 0.8333, 0.6667, 0.0682], ["N", 0.8333, 0.1667, 0.0682], ["Ga", 0.0, 0.5, 0.1094], ["Ga", 0.1667, 0.8333, 0.1094], ["Ga", 0.0, 0.0, 0.1094], ["Ga", 0.1667, 0.3333, 0.1094], ["Ga", 0.3333, 0.6667, 0.1094], ["Ga", 0.3333, 0.1667, 0.1094], ["Ga", 0.5, 0.5, 0.1094], ["Ga", 0.6667, 0.8333, 0.1094], ["Ga", 0.5, 0.0, 0.1094], ["Ga", 0.6667, 0.3333, 0.1094], ["Ga", 0.8333, 0.6667, 0.1094], ["Ga", 0.8333, 0.1667, 0.1094], ["N", 0.1667, 0.6667, 0.1229], ["N", 0.3333, 1.0, 0.1229], ["N", 0.1667, 0.1667, 0.1229], ["N", 0.3333, 0.5, 0.1229], ["N", 0.5, 0.8333, 0.1229], ["N", 0.5, 0.3333, 0.1229], ["N", 0.6667, 0.6667, 0.1229], ["N", 0.8333, 1.0, 0.1229], ["N", 0.6667, 0.1667, 0.1229], ["N", 0.8333, 0.5, 0.1229], ["N", 0.0, 0.8333, 0.1229], ["N", 1.0, 0.3333, 0.1229], ["Ga", 0.1667, 0.6667, 0.1641], ["Ga", 0.3333, 1.0, 0.1641], ["Ga", 0.1667, 0.1667, 0.1641], ["Ga", 0.3333, 0.5, 0.1641], ["Ga", 0.5, 0.8333, 0.1641], ["Ga", 0.5, 0.3333, 0.1641], ["Ga", 0.6667, 0.6667, 0.1641], ["Ga", 0.8333, 1.0, 0.1641], ["Ga", 0.6667, 0.1667, 0.1641], ["Ga", 0.8333, 0.5, 0.1641], ["Ga", 0.0, 0.8333, 0.1641], ["Ga", 1.0, 0.3333, 0.1641], ["N", 0.0, 0.5, 0.1776], ["N", 0.1667, 0.8333, 0.1776], ["N", 0.0, 0.0, 0.1776], ["N", 0.1667, 0.3333, 0.1776], ["N", 0.3333, 0.6667, 0.1776], ["N", 0.3333, 0.1667, 0.1776], ["N", 0.5, 0.5, 0.1776], ["N", 0.6667, 0.8333, 0.1776], ["N", 0.5, 0.0, 0.1776], ["N", 0.6667, 0.3333, 0.1776], ["N", 0.8333, 0.6667, 0.1776], ["N", 0.8333, 0.1667, 0.1776], ["Ga", 0.0, 0.5, 0.2188], ["Ga", 0.1667, 0.8333, 0.2188], ["Ga", 0.0, 0.0, 0.2188], ["Ga", 0.1667, 0.3333, 0.2188], ["Ga", 0.3333, 0.6667, 0.2188], ["Ga", 0.3333, 0.1667, 0.2188], ["Ga", 0.5, 0.5, 0.2188], ["Ga", 0.6667, 0.8333, 0.2188], ["Ga", 0.5, 0.0, 0.2188], ["Ga", 0.6667, 0.3333, 0.2188], ["Ga", 0.8333, 0.6667, 0.2188], ["Ga", 0.8333, 0.1667, 0.2188], ["N", 0.1667, 0.6667, 0.2323], ["N", 0.3333, 1.0, 0.2323], ["N", 0.1667, 0.1667, 0.2323], ["N", 0.3333, 0.5, 0.2323], ["N", 0.5, 0.8333, 0.2323], ["N", 0.5, 0.3333, 0.2323], ["N", 0.6667, 0.6667, 0.2323], ["N", 0.8333, 1.0, 0.2323], ["N", 0.6667, 0.1667, 0.2323], ["N", 0.8333, 0.5, 0.2323], ["N", 0.0, 0.8333, 0.2323], ["N", 1.0, 0.3333, 0.2323], ["H", 0.3333, 1.0, 0.2537], ["H", 0.1667, 0.1667, 0.2537], ["H", 0.3333, 0.5, 0.2537], ["H", 0.5, 0.8333, 0.2537], ["H", 0.6667, 0.6667, 0.2537], ["H", 0.6667, 0.1667, 0.2537], ["H", 0.8333, 0.5, 0.2537], ["H", 0.0, 0.8333, 0.2537], ["H", 1.0, 0.3333, 0.2537], ["Ga", 0.3705, 0.0698, 0.7115], ["Ga", 0.8326, 0.6735, 0.8447], ["Ga", 0.3729, 0.3452, 0.8091], ["O", 0.9948, 0.1113, 0.7446], ["O", 0.0277, 0.919, 0.7708], ["O", 0.3521, 0.7062, 0.712], ["O", 0.0955, 0.7262, 0.732], ["O", 0.9691, 0.3141, 0.9127], ["O", 0.0722, 0.3434, 0.7805], ["O", 0.3194, 0.6763, 0.9601], ["O", 0.6184, 0.8219, 0.9604], ["O", 0.6477, 0.8285, 0.6275], ["O", 0.3403, 0.9802, 0.8005], ["Ga", 0.4827, 0.1545, 0.934], ["Ga", 0.8448, 0.4865, 0.6501], ["Ga", 0.8015, 0.2982, 0.9023], ["Ga", 0.1573, 0.1116, 0.7646], ["O", 0.648, 0.1583, 0.9209], ["O", 0.754, 0.4461, 0.7309], ["O", 0.6637, 0.8863, 0.7299], ["Ga", 0.6066, 0.2542, 0.841], ["O", 0.5067, 0.1795, 0.682], ["Ga", 0.0971, 0.3121, 0.743], ["Tm", 0.3911, 0.8983, 0.8734], ["Ga", 0.4796, 0.6745, 0.9369], ["O", 0.0085, 0.4953, 0.9649], ["O", 0.5142, 0.4078, 0.7815], ["O", 0.4911, 0.0127, 0.629], ["Ga", 0.6883, 0.9498, 0.7713], ["O", 0.8461, 0.7341, 0.7297], ["O", 0.0048, 0.5047, 0.6283], ["O", 0.3663, 0.1844, 0.9608], ["O", 0.3222, 0.4672, 0.82], ["O", 0.4669, 0.9986, 0.7302], ["Ga", 0.6419, 0.9868, 0.9382], ["Ga", 0.8155, 0.9634, 0.6481], ["Ga", 0.0472, 0.8757, 0.733], ["O", 0.1956, 0.3763, 0.6309], ["O", 0.8208, 0.06, 0.6804], ["O", 0.8336, 0.6388, 0.6311], ["O", 0.5211, 0.5704, 0.7308], ["Ga", 0.1871, 0.717, 0.6987], ["O", 0.486, 0.5005, 0.9614], ["O", 0.1742, 0.8377, 0.9625], ["O", 0.334, 0.7627, 0.8409], ["O", 0.8056, 0.1167, 0.6282], ["Ga", 0.8421, 0.5964, 0.7078], ["O", 0.1804, 0.6948, 0.9116], ["O", 0.4981, 0.6387, 0.6699], ["O", 0.7921, 0.795, 0.6677], ["O", 0.261, 0.9104, 0.6832], ["Ga", 0.8741, 0.878, 0.7925], ["Ga", 0.6835, 0.7344, 0.7379], ["O", 0.0139, 0.4072, 0.83], ["O", 0.8396, 0.0236, 0.7998], ["O", 0.0286, 0.9604, 0.6981], ["O", 0.1691, 0.8538, 0.6295], ["O", 0.92, 0.4888, 0.7813], ["O", 0.3395, 0.5139, 0.9187], ["O", 0.2229, 0.9705, 0.8605], ["O", 0.9979, 0.9885, 0.9618], ["O", 0.8556, 0.7171, 0.8081], ["Ga", 0.9054, 0.4664, 0.8447], ["O", 0.1547, 0.5487, 0.6789], ["O", 0.8328, 0.3529, 0.6796], ["O", 0.7754, 0.3133, 0.8655], ["O", 0.3332, 0.9963, 0.9145], ["O", 0.6917, 0.501, 0.6793], ["Tm", 0.8666, 0.2401, 0.7959], ["Ga", 0.8695, 0.5154, 0.9514], ["Ga", 0.4423, 0.3872, 0.7451], ["Tm", 0.0052, 0.8411, 0.6594], ["O", 0.4829, 0.997, 0.96], ["O", 0.9754, 0.9805, 0.6301], ["Ga", 0.9541, 0.0765, 0.7058], ["Tm", 0.6798, 0.1444, 0.6588], ["Tm", 0.7393, 0.4932, 0.7883], ["O", 0.7436, 0.4824, 0.8349], ["O", 0.3466, 0.3843, 0.6953], ["O", 0.0197, 0.838, 0.91], ["Ga", 0.1772, 0.4811, 0.8075], ["O", 0.6867, 0.3992, 0.9619], ["O", 0.1513, 0.1405, 0.9099], ["O", 0.4769, 0.8383, 0.9168], ["O", 0.2271, 0.1577, 0.802], ["O", 0.3305, 0.6829, 0.6285], ["O", 0.7003, 0.7814, 0.7749], ["Ga", 0.6597, 0.6242, 0.6548], ["O", 0.7278, 0.1321, 0.7621], ["O", 0.9796, 0.6469, 0.8602], ["Ga", 0.3521, 0.815, 0.8048], ["Tm", 0.5241, 0.1018, 0.7715], ["O", 0.7061, 0.3277, 0.6306], ["Ga", 0.1696, 0.5245, 0.6417], ["Ga", 0.396, 0.5652, 0.7026], ["O", 0.4385, 0.2603, 0.8358], ["Ga", 0.3332, 0.9922, 0.6465], ["O", 0.3238, 0.1514, 0.6328], ["Ga", 0.6123, 0.4876, 0.9368], ["Ga", 0.3204, 0.837, 0.9387], ["Ga", 0.9981, 0.395, 0.6965], ["Ga", 0.0239, 0.8492, 0.949], ["O", 0.673, 0.2649, 0.8039], ["O", 0.2297, 0.034, 0.7371], ["O", 0.9791, 0.649, 0.6806], ["O", 0.6408, 0.6517, 0.9196], ["O", 0.5353, 0.9224, 0.6747], ["Ga", 0.1862, 0.0096, 0.8953], ["O", 0.8716, 0.6797, 0.9621], ["O", 0.8016, 0.7889, 0.8653], ["Tm", 0.3156, 0.3157, 0.9321], ["O", 0.5089, 0.3259, 0.9165], ["Tm", 0.9674, 0.1338, 0.9323], ["Tm", 0.1479, 0.4973, 0.9312], ["Ga", 0.5152, 0.884, 0.7128], ["Ga", 0.2996, 0.0725, 0.8272], ["Ga", 0.4935, 0.7811, 0.6502], ["O", 0.1466, 0.3156, 0.9586], ["O", 0.2181, 0.6456, 0.7866], ["O", 0.0599, 0.2726, 0.7019], ["Ga", 0.6224, 0.336, 0.7041], ["O", 0.5223, 0.0785, 0.8548], ["O", 0.2581, 0.3053, 0.7528], ["Ga", 0.0177, 0.6743, 0.8972], ["O", 0.8053, 0.1177, 0.9611], ["O", 0.5241, 0.4914, 0.6297], ["O", 0.7797, 0.9689, 0.9129], ["O", 0.4854, 0.2534, 0.7328], ["O", 0.0693, 0.4665, 0.7322], ["Tm", 0.3471, 0.3393, 0.6534], ["Ga", 0.7552, 0.8067, 0.8994], ["O", 0.866, 0.5065, 0.913], ["O", 0.5133, 0.9049, 0.7839], ["Ga", 0.0736, 0.5877, 0.76]]}, "definitions": "The barrier for holes is the channel's valence edge less the insulator's, and that for electrons is the insulator's conduction edge less the channel's. By our own rule, the glass's valence edge passes over one filled level for every 20 anions, which in oxides usually puts it 0.2 to 0.7 eV under the highest, and with nitrogen can put it further. Its conduction edge passes over up to as many empty levels that are spread over fewer than ten atoms.", "run_times": ["r²SCAN and HSE06 on the channel's crystal in our DFT code (4 atoms): 11 s on 16 vCPUs (Intel Xeon).", "melt, quench and vibrations of the glass with PET-MAD, 6 runs (115 atoms): 1,318 to 2,578 s each on 4 vCPUs (AMD EPYC, Intel Xeon).", "r²SCAN relaxation of the glass in our DFT code, 6 runs (115 atoms): 216 to 492 s each on 16 vCPUs (Intel Xeon).", "levels of the glass in our DFT code, once with HSE06 and twice with dielectric-dependent PBE0, 6 runs (115 atoms): 475 to 921 s each on 16 vCPUs (Intel Xeon).", "melt and quench of the insulator on the channel with PET-MAD, 10 runs (302 atoms): 955 to 1,987 s each on 16 vCPUs (AMD EPYC, Intel Xeon).", "r²SCAN relaxation of the stack in our DFT code, 10 runs (392 atoms): 526 to 2,134 s each on 16 vCPUs (Intel Xeon)."]}